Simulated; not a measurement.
{"formula": "YMg2Ag2", "space_group": "P-3m1", "property": "plasma frequency and Fermi velocity", "method": {"name": "r²SCAN", "program": "The DFT code and BoltzTraP2 26.3.1", "known_error": "In our tests on 28 metals, its plasma frequencies missed the measured ones by 13% in the median and were mostly too high, most of all in the magnets Fe and FeSn, at 1.7 and 2.6 times the measured."}, "notes": ["BoltzTraP2 interpolated the bands from 578 irreducible k-points. The sums over the Fermi surface are at 300 K, without spin–orbit coupling. The plasma frequency is Drude's, unscreened. All electrons are taken to have one mean free path λ, which isn't calculated. Correlations that make electrons heavier are left out."], "values": {"plasma_frequency_eV": 4.84, "rms_fermi_velocity_1e5_m_per_s": 6.26, "resistivity_times_mean_free_path_1e-16_ohm_m2": 14.5, "lowest_plasma_frequency_eV": 4.22, "highest_plasma_frequency_eV": 5.89, "resistivity_times_mean_free_path_along_best_axis_1e-16_ohm_m2": 10.2, "resistivity_times_mean_free_path_along_worst_axis_1e-16_ohm_m2": 18.2}, "structure": {"cell": {"a": 4.94, "c": 5.481}, "sites": [["Y", "1a", 0, 0, 0], ["Mg", "2d", "1/3", "2/3", 0.3664], ["Ag", "2d", "1/3", "2/3", 0.859]], "relaxed_in": "r²SCAN", "starting_structure": "a calculated one from the Alexandria database"}, "ground_state": {"method": "r²SCAN", "program": "dft", "energy_above_hull_meV_per_atom": 93, "magnetic_order": "none"}, "notes_on_the_results": {"notes": ["The plasma frequency is 4.22 eV in the ab plane and 5.89 along c, with a root mean square of 4.84. On their own k-mesh, these sums have 0.53 states per eV and atom at the Fermi level.", "The resistivity times λ is 18.2 × 10⁻¹⁶ Ω m² in the ab plane and 10.2 along c, with a harmonic mean of 14.5."]}, "run_times": {"this_property": ["r²SCAN single point with band energies, 4 runs (5 atoms, 448 k-points): from 12 s (bands at 102 k-points) to 15 s (bands at 320 k-points) on 4 vCPUs (Intel Xeon), summing to 53 s.", "r²SCAN single point with band energies (5 atoms, 448 k-points, bands at 578 k-points): 9 s on 16 vCPUs (Intel Xeon).", "BoltzTraP2, band interpolation and Boltzmann transport, 3 runs (5 atoms, 4 bands): from 9 s (102 irreducible k-points) to 13 s (578 irreducible k-points) on 4 vCPUs (AMD EPYC), summing to 31 s.", "Together these used 8.0 vCPU-minutes."]}}